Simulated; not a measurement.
{"formula": "Au2Al2Sn", "space_group": "P6_3/mmc", "property": "electric field gradients and quadrupole couplings", "method": {"name": "r²SCAN", "program": "dft", "known_error": "These runs use's own PAW data, which differ from the ground state's."}, "notes": ["The gradients are for atoms at rest. Vzz is the tensor's principal value of largest size. A coupling is the size of eQVzz/h, for the isotope's tabulated quadrupole moment Q (Stone, IAEA, INDC(NDS)-0833, 2021).", "Spin–orbit coupling is left out, which can move the gradients at and beside Au and Sn. In our tests it moved some heavy elements' by next to nothing, and Bi's in Bi₂Se₃ by over half."], "caution": "Some of these results are doubtful; see the notes after them.", "structure": {"cell": {"a": 4.252, "c": 12.71}, "sites": [["Au", "4f", "1/3", "2/3", 0.1334], ["Al", "4f", "1/3", "2/3", 0.5665], ["Sn", "2b", 0, 0, 0.25]], "relaxed_in": "r²SCAN", "starting_structure": "a calculated one, made by putting other elements into a structure from the Materials Project or the Crystallography Open Database and relaxing it with the learned potential PET-OMat"}, "values": {"sites": {"Au": {"Vzz_1e21_V_per_m2": -1.3, "asymmetry": 0.0, "Vzz_axis": "along c (towards a neighbouring Al)", "isotope": "197Au", "quadrupole_coupling_size_MHz": 17.2, "highest_NQR_line_MHz": 8.59}, "Al": {"Vzz_1e21_V_per_m2": -0.68, "asymmetry": 0.0, "isotope": "27Al", "quadrupole_coupling_size_MHz": 2.4, "highest_NQR_line_MHz": 0.72}, "Sn": {"Vzz_1e21_V_per_m2": 9.25, "asymmetry": 0.0}}}, "ground_state": {"method": "r²SCAN", "program": "dft", "energy_above_hull_meV_per_atom": 9, "magnetic_order": "none"}, "notes_on_the_results": {"notes": ["At Au, a coarser mesh of k-points changes the gradient by 7%.", "By Löwdin's projections in the DFT code, Au's d orbitals hold 9.54 electrons, and dxy + dx²−y² − (dxz + dyz)/2 − dz² is +0.01, with z along the axis of Vzz. These counts move charge from anions to cations, so they compare only between sites with like neighbours, and to about 0.03 electron. A positive imbalance makes Vzz more positive, but uneven p orbitals, which aren't counted, often outweigh it.", "The gradient at Au is less sure than the known error says. Those of linear gold(I) were 11 to 38% too small, and those of square-planar gold(III) up to 1.9 mm/s off, most of all where the measured one is near zero.", "At Al and Sn, a coarser mesh of k-points may change the gradient by up to a quarter, or by 0.04 × 10²¹ V/m² where it is small."]}, "run_times": {"this_property": ["r²SCAN single point with electric field gradients (10 atoms, 2,527 k-points): 36 s on 4 vCPUs (Intel Xeon).", "r²SCAN single point with electric field gradients on a coarser k-mesh as a check (10 atoms, 1,125 k-points): 94 s on 4 vCPUs (Intel Xeon).", "r²SCAN single point (10 atoms, 576 k-points): 22 s on 4 vCPUs (AMD EPYC).", "Together these used 10 vCPU-minutes."]}}